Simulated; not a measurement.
{"formula": "BaGe2S5", "space_group": "Fd-3m", "property": "lattice thermal conductivity", "of": {"temperature_K": 300}, "method": {"name": "harmonic phonons by finite displacements in r²SCAN+rVV10", "program": "Our DFT code for the forces and phonopy 4.13 for the interpolation, with our own scripts for the force constants and sums", "known_error": "In our tests of r²SCAN, 11 of 136 crystals with a measured structure had an imaginary mode, and in 7 crystals whose lowest mode was at 20i to 73i cm⁻¹, VASP's lay within 9 cm⁻¹ of it."}, "notes": ["The remaining notes are on the crystal's structure and ground state.", "The gap in r²SCAN+rVV10 is typically 20 to 30% too narrow, by our tests."], "caution": "Some of these results are doubtful; see the notes after them.", "structure": {"origin_choice": 2, "cell": {"a": 14.936}, "sites": [["Ba", "16c", 0, 0, 0], ["Ge", "32e", 0.2913, 0.2913, 0.2913], ["S", "32e", 0.2083, 0.2083, 0.2083], ["S", "48f", 0.4501, 0.125, 0.125]], "relaxed_in": "r²SCAN+rVV10", "starting_structure": "a measured one from the Crystallography Open Database"}, "values": {"conductivity_W_per_m_K": null}, "ground_state": {"method": "r²SCAN+rVV10", "program": "our DFT code", "energy_above_hull_meV_per_atom": 0, "magnetic_order": "none"}, "notes_on_the_results": {"notes": ["No conductivity was calculated, since the Boltzmann equation needs every phonon to be real.", "There are imaginary modes at 1 of the 2 wavevectors that were calculated. The lowest calculated mode is 27i cm⁻¹ at Γ. It has 68% of its kinetic energy on Ba, 22% on S and 10% on Ge. Ba moves furthest. So the crystal would distort at 0 K, unless zero-point motion prevents it. Heat can make such a structure stable, which harmonic phonons can't show."]}, "run_times": {"this_property": ["Our DFT code, r²SCAN+rVV10 single point (32 atoms, 32 k-points): 34 s on 4 vCPUs (AMD EPYC).", "Our DFT code, r²SCAN+rVV10 single point, 16 runs: from 22 s (32 atoms, 32 k-points) to 53 s (64 atoms, 16 k-points) on 16 vCPUs (AMD EPYC), summing to 9.5 min.", "Our DFT code, r²SCAN DFPT permittivity and Born charges with their ground state (32 atoms, 3×3×3 k-mesh, further k-points of its own for the field's response): 44 s on 16 vCPUs (AMD EPYC).", "phonopy, phonon spectrum and thermal properties from given force constants (32 atoms): 4 s on 4 vCPUs (AMD EPYC).", "phonopy, phonon density of states from given force constants (32 atoms): 2 s on 4 vCPUs (AMD EPYC).", "Together these used 2.8 vCPU-hours."]}}